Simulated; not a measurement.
{"film": "amorphous In–Ga–Zn oxide (In:Ga:Zn = 1:1:2)", "defect": "an oxygen vacancy", "method": "Plane-wave PAW DFT in VASP 6.6.1, with the potentials In_d, Ga_d_GW, Zn, O and H, at 450 eV, in a periodic amorphous cell of about 72 metal atoms, made self-consistent at the one k-point (¼, ¼, ¼). Each run begins with a rough one in PBEsol, which in a charged cell gives a BRMIX warning, as it starts from neutral atoms. Every run is a single point at a structure that r²SCAN relaxed in our DFT code, in a cell that a learned potential had quenched. A defect's structure is a minimum from a search about one site. It needn't be the lowest there, nor its charge the stable one. The cell has one defect for about 100 O, and a uniform background cancels any charge. Its O are matched to the perfect film's by the least movement, which also names any vacant site, and a distance from the defect is from the nearest of that site and its H. The O K edge is the absorption of X-rays by one O's 1s electron, in the dipole approximation, as the mean of three polarisations. The cell is made self-consistent, without spin, with a whole 1s electron or half of one taken from that O and from the cell, in the meta-GGA r²SCAN or LAK. With that density held, the empty levels are found at four special k-points. A line's energy is its level, plus the cost in total energy of the whole hole in the same functional, plus one constant for each method, which puts crystalline ZnO's highest peak at 537.6 eV, the median of seven published spectra, which span 1.1 eV. Lines are Gaussians, 1 eV wide at half height, and there are no vibrations or excitations of a second electron. Everything is for 528 to 548 eV. The edge is where the cross-section first reaches 0.25 Mb, the mean energy is weighted by it, and a peak is a maximum that stands out by 3% of the highest. An initial-state shift is the depth of r²SCAN's 1s level with no hole, less the mean in the perfect cell. For that, the levels of the half of the atoms that lie furthest from the defect are aligned with the perfect cell's. The O is the hydroxyl's, or at a vacancy the one within 4 Å whose level the vacancy changes most, up or down. It's compared with the O at the same site of the perfect film. A film's spectrum would be the mean over all its O. In, Ga and Zn count as bonded to O within 2.65, 2.35 and 2.5 Å, and to H within 2.45, 2.2 and 2.25, and H to O within 1.3.", "film's_making": "The film is modelled by 8 cubic, periodic and stoichiometric cells of 162 atoms, with no surface and no hydrogen of their own. A learned potential cooled each from a melt, at 30 K/ps from 1,900 to 700 K, at no pressure. Most compositions were cooled more slowly, but those like this one then tend to crystallise. r²SCAN relaxed the cells to zero pressure, though a cube keeps a shear stress of about 1 GPa, and aged them: it put a vacancy (neutral, and +2) or a proton at each O, or a hydride beside each metal atom, relaxed, undid that and relaxed again, and kept any form that was over 0.04 eV lower with no O–O or metal–metal bond. A wider search can still find lower ones. A sputtered or ALD film isn't made so, and its structure may differ.", "known_errors": "At three sites in r²SCAN with a whole hole, a 3×3×3 mesh in place of the four k-points changed the cross-section by 1% on average, and moved the edge and peaks by at most 0.1 eV, though a faint peak can come or go. No larger cell was tried, and no second code has repeated a spectrum.", "lab_check": "Six measured peaks of crystalline β-Ga₂O₃, In₂O₃ and Mg(OH)₂ were compared with our nearest ones. On the scale that we had fixed beforehand, from the highest peaks of ZnO and MgO, r²SCAN's with a whole hole were 1.0 eV off on average, or 30% of the peaks' spacing, which misses our bar of 15%. That matched different peaks of MgO, so after seeing the spectra we set the scale here on ZnO alone. On it the miss is 0.5 eV (15%) with a whole hole in either functional, which is no fresh test. Half a hole does as well on the oxides, but gives no separate first peak in the hydroxide. The heights weren't checked, and we found no measured spectrum of a film like these or of a defect.", "series": "O K edges: oxygen vacancies in amorphous In–Ga–Zn oxide (In:Ga:Zn = 1:1:2)", "cell": {"name": "cell 5, site 79", "atoms_with_no_defect": "In18 Ga18 Zn36 O90", "side_Å": 12.83, "film's_density_g/cm³": 5.67}, "charge": "0", "metals_about_the_vacant_site_in_the_perfect_film": "In2GaZn", "atoms_within_4_Å_of_the_defect_or_described_below,_by_their_numbers_in_this_cell,_xyz_in_Å": "the vacant site: 0.00 0.00 0.00; Ga 30: 0.81 1.25 -0.54; In 15: 0.63 -1.20 1.37; Zn 69: -1.23 1.65 0.97; O 155: -2.41 0.75 -0.23; In 17: -0.33 -2.12 -1.59; O 78: -1.71 -1.20 1.88; O 154: 1.83 -1.46 -1.64; O 92: 0.48 1.78 -2.27; O 125: 0.11 2.94 0.35; Ga 31: -2.82 -0.97 0.36; O 102: 2.67 1.47 -0.22; O 107: 0.55 -3.05 0.13; O 138: 2.70 -0.99 1.33; O 142: 0.29 0.13 3.28; O 75: -2.32 -2.22 -0.91; O 130: -0.80 -1.09 -3.26; Zn 49: 3.42 -0.36 -0.88; Zn 60: -1.72 0.25 3.27; Zn 44: -0.16 0.67 -3.70", "about_this_form": ["The film doesn't go back once this defect is undone, so its changes include a lasting rearrangement."], "O": "atom 125", "is": "the most changed O within 4 Å", "neighbours_(and_how_many_O_each_metal_has)": "Zn at 1.96 Å (3 O), Ga at 2.03 Å (3 O), In at 2.13 Å (5 O), Zn at 2.19 Å (4 O)", "from_the_defect_Å": 2.96, "in_the_perfect_film": "Ga at 1.89 Å (4 O), Zn at 1.92 Å (4 O), In at 2.08 Å (5 O)", "moved_from_there_Å": 0.25, "initial-state_shift_in_r²SCAN_eV": 0.54, "of_which_the_change_from_the_perfect_film_eV": 0.49, "absorption_in_the_perfect_film": {"cross-section_in_Mb_at_every_0.5_eV_from_528_eV": {"r²SCAN, whole hole": "0.00 0.00 0.00 0.00 0.00 0.01 0.05 0.14 0.28 0.48 0.67 0.80 0.90 0.94 0.93 0.85 0.83 0.93 1.11 1.11 0.83 0.62 0.51 0.47 0.43 0.37 0.31 0.26 0.23 0.21 0.22 0.24 0.26 0.32 0.41 0.47 0.49 0.51 0.51 0.53 0.53", "r²SCAN, half a hole": "0.00 0.00 0.00 0.00 0.01 0.03 0.09 0.18 0.30 0.44 0.57 0.71 0.81 0.89 0.93 0.88 0.89 1.04 1.30 1.40 1.21 0.94 0.79 0.68 0.60 0.51 0.40 0.32 0.27 0.27 0.28 0.28 0.31 0.39 0.46 0.50 0.53 0.56 0.59 0.61 0.58", "LAK, whole hole": "0.00 0.00 0.00 0.00 0.00 0.02 0.06 0.14 0.29 0.49 0.68 0.80 0.89 0.92 0.91 0.84 0.81 0.92 1.06 1.05 0.79 0.60 0.50 0.45 0.41 0.36 0.30 0.26 0.23 0.21 0.23 0.24 0.26 0.32 0.41 0.45 0.49 0.51 0.50 0.51 0.52"}, "peaks_in_eV_(and_Mb)": {"r²SCAN, whole hole": "534.6 (0.94), 537.2 (1.16)", "r²SCAN, half a hole": "534.9 (0.93), 537.4 (1.41)", "LAK, whole hole": "534.6 (0.92), 537.2 (1.10)"}, "edge_eV": {"r²SCAN, whole hole": 531.91, "r²SCAN, half a hole": 531.8, "LAK, whole hole": 531.88}, "mean_energy_eV": {"r²SCAN, whole hole": 538.6, "r²SCAN, half a hole": 538.84, "LAK, whole hole": 538.58}}, "absorption_with_the_defect": {"cross-section_in_Mb_at_every_0.5_eV_from_528_eV": {"r²SCAN, whole hole": "0.00 0.00 0.00 0.00 0.00 0.02 0.11 0.25 0.46 0.77 0.89 0.76 0.68 0.73 0.81 0.85 0.92 1.01 0.95 0.86 0.82 0.73 0.59 0.48 0.41 0.34 0.30 0.28 0.25 0.22 0.21 0.21 0.23 0.29 0.36 0.42 0.46 0.48 0.50 0.50 0.50", "r²SCAN, half a hole": "0.00 0.00 0.00 0.00 0.02 0.07 0.17 0.31 0.55 0.80 0.89 0.80 0.72 0.79 0.87 0.92 1.07 1.16 1.13 1.13 1.09 0.96 0.82 0.67 0.53 0.45 0.40 0.33 0.28 0.26 0.24 0.24 0.29 0.36 0.42 0.47 0.50 0.53 0.54 0.54 0.57", "LAK, whole hole": "0.00 0.00 0.00 0.00 0.00 0.03 0.13 0.26 0.48 0.78 0.85 0.72 0.66 0.70 0.77 0.83 0.93 0.98 0.90 0.83 0.80 0.69 0.56 0.46 0.39 0.33 0.29 0.27 0.24 0.21 0.21 0.21 0.23 0.29 0.36 0.41 0.46 0.47 0.48 0.49 0.50"}, "peaks_in_eV_(and_Mb)": {"r²SCAN, whole hole": "532.9 (0.89), 536.5 (1.01)", "r²SCAN, half a hole": "532.9 (0.90), 536.5 (1.16)", "LAK, whole hole": "532.8 (0.86), 536.4 (0.99)"}, "edge_eV": {"r²SCAN, whole hole": 531.51, "r²SCAN, half a hole": 531.31, "LAK, whole hole": 531.46}, "mean_energy_eV": {"r²SCAN, whole hole": 538.33, "r²SCAN, half a hole": 538.37, "LAK, whole hole": 538.31}}, "change_from_the_perfect_film_eV": {"edge": {"r²SCAN, whole hole": -0.4, "r²SCAN, half a hole": -0.49, "LAK, whole hole": -0.42}, "mean energy": {"r²SCAN, whole hole": -0.27, "r²SCAN, half a hole": -0.48, "LAK, whole hole": -0.26}}, "run_times": ["r²SCAN ground state, with core levels and field gradients, in VASP, 2 runs (161 to 162 atoms): 559 to 622 s each on 16 vCPUs (AMD EPYC).", "r²SCAN single point with a core hole, and its absorption at that density, in VASP, 2 runs (161 to 162 atoms): 1,719 to 2,129 s each on 16 vCPUs (Intel Xeon).", "r²SCAN single point with half a core hole, and its absorption at that density, in VASP, 2 runs (161 to 162 atoms): 2,074 to 2,180 s each on 16 vCPUs (AMD EPYC, Intel Xeon).", "LAK single point with a core hole, and its absorption at that density, in VASP, 2 runs (161 to 162 atoms): 2,301 to 5,014 s each on 16 vCPUs (AMD EPYC, Intel Xeon).", "LAK ground state, with core levels and field gradients, in VASP, 2 runs (161 to 162 atoms): 755 to 1,023 s each on 16 vCPUs (AMD EPYC)."]}